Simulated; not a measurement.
{"formula": "Mg2CrPd8", "space_group": "C2/m", "property": "relaxed structure and formation energy", "method": {"name": "r²SCAN", "program": "dft", "known_error": "On magnetic metals in our tests, it missed measured formation enthalpies by 0.08 eV per atom and volumes by 2% on average. Its competing phases and elements may have used any of our builds. Put on one zero, their energies agreed within 0.13 meV per atom in nine of ten, but about one magnetic run in fifty ended in another state."}, "notes": ["A learned potential took the relaxation's first steps, and DFT finished it. No distortion of lower symmetry was looked for, except any that an order of spins or orbitals brings, so the crystal may be unstable against one.", "The hull is built from a list of measured and predicted phases of these elements, in the same method. Most of those were relaxed by a learned potential and then loosely by DFT, which in a few left the potential's cell as it was.", "In our tests the cohesive energies of 22 transition metals missed by 0.4 eV per atom on average, and a compound carries its elements' errors in proportion.", "The states at the Fermi level are averaged over about 0.1 eV.", "A label such as Pd1 counts that element's sites, in the structure's order.", "Our list of phases has no other structure of this formula, so none was compared.", "r²SCAN puts the magnetic metals Cr, Fe and Co too low in energy beside many of their compounds, so one that has been made can seem unstable, most of all where that element is among its competing phases. In our tests, the formation energies of CoSb, Co₂P, Zr₂Co, HfCo₂, FeGe, FeSi and Cr₃Si lay about 0.1 to 0.2 eV per atom above measured ones, but those of Pt's alloys with Cr or Fe (CrPt₃, FePt, FePt₃ and Fe₃Pt) lay about as far below.", "r²SCAN can give a metal moments that are too large, or that the real one lacks, and can choose the wrong order."], "structure": {"cell": {"a": 13.99, "b": 3.988, "c": 6.217, "beta": 106.49}, "sites": [["Mg", "4i", 0.2769, 0, 0.348], ["Cr", "2a", 0, 0, 0], ["Pd", "4i", 0.0944, 0, 0.4529], ["Pd", "4i", 0.179, 0, 0.912], ["Pd", "4i", 0.3612, 0, 0.8151], ["Pd", "4i", 0.4576, 0, 0.2724]], "relaxed_in": "r²SCAN", "before_relaxation": {"source": "a calculated one from the Alexandria database", "space_group": "C2/m", "cell": {"a": 14.088, "b": 4.041, "c": 6.237, "beta": 106.18}, "sites": [["Mg", "4i", 0.2775, 0, 0.348], ["Cr", "2a", 0, 0, 0], ["Pd", "4i", 0.0942, 0, 0.452], ["Pd", "4i", 0.1775, 0, 0.9127], ["Pd", "4i", 0.36, 0, 0.8138], ["Pd", "4i", 0.4585, 0, 0.2707]]}}, "values": {"formation_energy_eV_per_atom": -0.361, "energy_above_hull_meV_per_atom": 29, "cohesive_energy_eV_per_atom": 3.97, "band_gap_eV": 0.0, "states_at_fermi_level_per_eV_per_atom": 0.72, "unenhanced_sommerfeld_coefficient_mJ_per_K2_per_mol_of_atoms": 1.71, "density_g_per_cm3": 9.51, "volume_Å3_per_atom": 15.12, "magnetic_order": "antiferromagnetic", "kind_of_order_is_decided_in_this_method": true, "net_moment_μB_per_formula_unit": 0.0, "dimensions_of_bonding": 3, "is_polar": false, "nearest_neighbours_Å": {"Mg–Pd": 2.67, "Cr–Pd": 2.71, "Pd–Pd": 2.74}, "neighbours": {"Mg": "10 Pd at 2.67 to 2.81 Å and 2 Mg at 2.99 Å [cuboctahedron]", "Cr": "12 Pd (2 at 2.71, 2 at 2.75 and 8 at 2.79 Å) [cuboctahedron]", "Pd1": "3 Mg (2 at 2.74 and 1 at 2.81 Å), 1 Cr at 2.75 Å and 8 Pd at 2.76 to 2.86 Å [cuboctahedron]", "Pd2": "3 Mg (1 at 2.67 and 2 at 2.75 Å), 1 Cr at 2.71 Å and 8 Pd at 2.76 to 2.81 Å [cuboctahedron]", "Pd3": "7 Pd (1 at 2.74 and 6 at 2.78 Å), 3 Mg (2 at 2.76 and 1 at 2.81 Å) and 2 Cr at 2.79 Å [cuboctahedron]", "Pd4": "1 Mg at 2.70 Å, 9 Pd at 2.74 to 2.85 Å and 2 Cr at 2.79 Å [cuboctahedron]"}, "shortest_distances_of_other_pairs_Å": {"Mg–Cr": 3.86, "Cr–Cr": 3.99}, "lowest_mixture_of_other_formulas": [{"formula": "CrPd3", "space_group": "Pm-3m", "share_of_atoms": 0.364, "formation_energy_eV_per_atom": -0.161, "structure_is_from": "the Materials Project"}, {"formula": "MgPd3", "space_group": "I4/mmm", "share_of_atoms": 0.364, "formation_energy_eV_per_atom": -0.471, "structure_is_from": "the Materials Project"}, {"formula": "MgPd2", "space_group": "Pnma", "share_of_atoms": 0.273, "formation_energy_eV_per_atom": -0.587, "structure_is_from": "the Materials Project"}], "energy_above_that_mixture_meV_per_atom": 29}, "notes_on_the_results": {"notes": ["The formation energy is relative to hcp Mg, antiferromagnetic bcc Cr and fcc Pd (ferromagnetic in r²SCAN, unlike the real metal; the moments lower that metal by about 10 meV per Pd atom)."]}, "run_times": {"relaxation_and_ground_state": ["The learned potential PET-OMat, first guess at the structure, which DFT may not use (11 atoms): 10 s on 4 vCPUs (AMD EPYC).", "r²SCAN single point (11 atoms, 72 k-points, spin-polarised): 17 s on 4 vCPUs (AMD EPYC).", "r²SCAN single point, 12 runs (spin-polarised): from 8 s (11 atoms, 200 k-points, light settings) to 72 s (22 atoms, 288 k-points) on 16 vCPUs (AMD EPYC), summing to 4.8 min.", "r²SCAN relaxation, 2 runs (spin-polarised, 5 steps): 25 s (11 atoms, 240 k-points) and 59 s (22 atoms, 5×5×5 k-mesh) on 16 vCPUs (AMD EPYC).", "r²SCAN single point with band energies, 2 runs (22 atoms, 288 k-points, spin-polarised): 2.4 min (bands at 211 k-points) and 3.0 min (bands at 210 k-points) on 16 vCPUs (AMD EPYC).", "Together these used 3.1 vCPU-hours."]}}